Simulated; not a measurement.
{"formula": "TiTe", "space_group": "P6_3/mmc", "property": "phonon spectrum", "method": {"name": "harmonic phonons by finite displacements in r²SCAN", "program": "Our DFT code for the forces and phonopy 4.13 for the interpolation, with our own scripts for the force constants and sums", "known_error": "In our tests of r²SCAN, 11 of 136 crystals with a measured structure had an imaginary mode, and in 7 crystals whose lowest mode was at 20i to 73i cm⁻¹, VASP's lay within 9 cm⁻¹ of it."}, "notes": ["Those differ slightly, which adds to the error of any difference between the runs, and can by itself fail a check.", "The force constants are from frozen waves at 12 distinct wavevectors, on a superlattice that is at least 15 Å across.", "Its magnetic state has less symmetry than its space group, as has any distortion that comes with it, which can split modes, and where it makes two kinds of one named point, the softer is listed.", "The electrons are smeared by 0.15 eV, which weakens any anomaly that comes from the Fermi surface.", "The zone's boundary is listed only where a wave doubles the cell.", "The k-points can move a metal's low modes far: in our tests a denser mesh raised one by half in one metal, and made a large imaginary one real in another.", "The spectrum is that of this magnetic state, and weak moments that the real metal lacks could hide an instability.", "The dispersion's lines are in the reciprocal axes of the conventional cell, and run from Γ up to the wave that doubles the primitive cell. A point with * is interpolated, which is least sure for the lowest branches, and can make a real mode imaginary. The moments make some equivalent directions unlike. Each line is only one of those, and its indices don't say which.", "A negative frequency is an imaginary one.", "The values leave out spin–orbit coupling.", "The remaining notes are on the crystal's structure and ground state.", "A real form can lie above another if it is made at high pressure or temperature. DFT can also misrank two forms, as r²SCAN puts rutile above anatase, and hcp Co above bcc."], "caution": "Some of these results are doubtful; see the notes after them.", "structure": {"cell": {"a": 3.93, "c": 6.932}, "sites": [["Ti", "2a", 0, 0, 0], ["Te", "2c", "1/3", "2/3", 0.25]], "relaxed_in": "r²SCAN", "starting_structure": "a measured one from the Crystallography Open Database"}, "values": {"has_imaginary_modes": true, "most_imaginary_frequency_cm-1": -48, "most_imaginary_at": "M", "highest_frequency_cm-1": 249, "optical_frequencies_at_gamma_cm-1": [118, 122, 139, 183, 183, 200, 205, 218, 247], "frequencies_at_zone_boundary_cm-1": {"M": [-48, 71, 111, 120, 123, 148, 150, 172, 172, 190, 190, 249], "L": [69, 69, 94, 94, 120, 120, 172, 172, 185, 185, 219, 219], "A": [78, 78, 78, 78, 100, 100, 199, 199, 207, 207, 218, 218]}, "dispersion_cm-1": {"(ζ, 0, 0)": {"ζ = 0": [0, 0, 0, 118, 122, 139, 183, 183, 200, 205, 218, 247], "ζ = 1/8*": [27, 42, 48, 120, 122, 128, 182, 185, 202, 205, 215, 244], "ζ = 1/4*": [49, 75, 89, 103, 120, 123, 181, 183, 197, 203, 209, 239], "ζ = 3/8*": [51, 65, 111, 114, 123, 127, 175, 179, 180, 200, 204, 237], "ζ = 1/2": [9, 70, 110, 123, 126, 146, 162, 169, 179, 199, 201, 237]}, "(ζ, ζ, 0)": {"ζ = 0": [0, 0, 0, 118, 122, 139, 183, 183, 200, 205, 218, 247], "ζ = 1/6*": [66, 85, 87, 91, 115, 127, 175, 184, 190, 199, 203, 241], "ζ = 1/4*": [56, 93, 103, 103, 115, 139, 170, 171, 180, 194, 195, 239], "ζ = 1/3*": [75, 86, 98, 113, 114, 139, 172, 175, 176, 184, 192, 237], "ζ = 1/2": [9, 70, 110, 123, 126, 146, 162, 169, 179, 199, 201, 237]}, "(0, 0, ζ)": {"ζ = 0": [0, 0, 0, 118, 122, 139, 183, 183, 200, 205, 218, 247], "ζ = 1/8*": [20, 21, 26, 115, 118, 137, 185, 186, 201, 206, 217, 245], "ζ = 1/4*": [41, 41, 53, 106, 108, 130, 190, 192, 201, 208, 215, 237], "ζ = 3/8*": [60, 60, 77, 93, 94, 117, 195, 200, 201, 212, 212, 228], "ζ = 1/2": [78, 78, 78, 78, 100, 100, 199, 199, 207, 207, 218, 218]}}, "density_of_states": {"bin_width_cm-1": 20, "percent_of_modes": [0, 1, 5, 9, 8, 13, 13, 1, 12, 19, 11, 6, 1], "percent_imaginary": 0.2}, "mean_frequency_cm-1": null, "zero_point_energy_meV_per_atom": null, "vibrational_entropy_J_per_K_mol_atoms": null, "isochoric_heat_capacity_J_per_K_mol_atoms": null}, "ground_state": {"method": "r²SCAN", "program": "our DFT code", "energy_above_hull_meV_per_atom": 57, "magnetic_order": "antiferromagnetic", "kind_of_order_is_decided_in_this_method": false}, "notes_on_the_results": {"notes": ["The imaginary modes weren't calculated again with more k-points, although too few can make one where the bands are steep.", "There are imaginary modes at 1 of the 12 wavevectors that were calculated. The lowest calculated mode is 48i cm⁻¹ at M. It has 53% of its kinetic energy on Ti and 47% on Te. Ti moves furthest. So in r²SCAN the crystal would distort at 0 K, but that functional can invent such a mode in a magnetic metal. In our test it gave a stable ferromagnet (hcp Co) a mode of about 250i cm⁻¹ in two codes, where PBEsol has a real one at 266 cm⁻¹.", "The sums over the modes don't count as values, since they need every mode to be real. With every imaginary mode, which is 0.2% of all, taken as a real one of the same size, the sums over the zone give a mean frequency of 146 cm⁻¹, a zero-point energy of 27.2 meV per atom, and at 298 K an entropy of 36.5 and a heat capacity of 23.8 J/(K·mol of atoms).", "The forces are those of its calculated antiferromagnetic order at 0 K.", "The remaining notes are on the crystal's structure and ground state.", "Its volume ends 13% larger and its cell's c ends 8% longer than in the measured structure from which it began, which is beyond the usual error.", "Another structure of this formula, one built by analogy with a form of ZrTe, in space group Pnma, lies 15 meV per atom below the crystal.", "The magnetic order is undecided, since the states that were compared may fill their orbitals differently. Only some starts reach its moments, and DFT often gives such a metal moments that the real one lacks, so this one's may not be real.", "In its magnetic order, a distortion strains the crystal by up to 0.6%, which is averaged out in the structure that is given."]}, "run_times": {"this_property": ["Our DFT code, r²SCAN single point, 32 runs (spin-polarised): from 24 s (8 atoms, 720 k-points) to 4.1 min (16 atoms, 360 k-points) on 16 vCPUs (AMD EPYC), summing to 82 min.", "Our DFT code, r²SCAN single point, 12 runs (32 atoms, 180 k-points, spin-polarised): 27 to 36 min each on 16 vCPUs (AMD EPYC), summing to 6.1 h.", "phonopy, phonon spectrum and thermal properties from given force constants (4 atoms): 2 s on 4 vCPUs (AMD EPYC).", "phonopy, phonon density of states from given force constants (4 atoms): 2 s on 4 vCPUs (AMD EPYC).", "phonopy, phonon dispersion from given force constants (4 atoms): 1 s on 4 vCPUs (AMD EPYC).", "Together these used 120 vCPU-hours."]}}